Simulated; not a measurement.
{"formula": "Sn2P2O7", "space_group": "P-1", "property": "elastic stiffness", "method": {"name": "r²SCAN, from the stresses under strains of about 1% with the atoms relaxed, at 0 K", "program": "dft", "known_error": "In our tests of r²SCAN on semiconductors and insulators without moments, the bulk modulus was typically 6% from the measured one (167 crystals), and the shear modulus 4%, mostly too high (57)."}, "notes": ["The constants are the independent ones, in Voigt's notation, with x along a and y in the plane of a and b.", "The first three moduli are a polycrystal's, as Hill's means of Reuss's and Voigt's bounds, and they give the sound speeds and the Debye temperature. The hydrostatic bulk modulus is a single crystal's, in the limit of zero pressure. The minimum conductivity is Cahill's estimate of what vibrations alone would carry in the same solid fully disordered, at high temperature, and isn't the crystal's.", "An elastically stable crystal can still have unstable vibrations.", "The values leave out spin–orbit coupling.", "The remaining notes are on the crystal's structure and ground state.", "The gap in r²SCAN is typically 20 to 30% too narrow, by our tests."], "caution": "Some of these results are doubtful; see the notes after them.", "structure": {"cell": {"a": 5.32, "b": 11.554, "c": 11.699, "alpha": 99.82, "beta": 98.19, "gamma": 97.97}, "sites": [["Sn", "2i", 0.1549, 0.341, 0.4662], ["Sn", "2i", 0.2294, 0.8631, 0.9698], ["Sn", "2i", 0.2854, 0.0053, 0.6444], ["Sn", "2i", 0.3113, 0.5584, 0.1297], ["P", "2i", 0.1824, 0.2161, 0.8473], ["P", "2i", 0.1961, 0.7642, 0.3496], ["P", "2i", 0.2974, 0.62, 0.7626], ["P", "2i", 0.303, 0.1727, 0.2395], ["O", "2i", 0.0345, 0.7678, 0.0833], ["O", "2i", 0.0937, 0.2531, 0.7226], ["O", "2i", 0.1344, 0.5979, 0.6403], ["O", "2i", 0.1349, 0.1791, 0.3353], ["O", "2i", 0.1514, 0.1249, 0.1167], ["O", "2i", 0.1534, 0.7593, 0.4752], ["O", "2i", 0.1817, 0.6939, 0.8545], ["O", "2i", 0.2295, 0.0882, 0.8171], ["O", "2i", 0.3335, 0.8847, 0.3389], ["O", "2i", 0.3196, 0.6602, 0.2996], ["O", "2i", 0.3533, 0.5035, 0.7947], ["O", "2i", 0.429, 0.3009, 0.9056], ["O", "2i", 0.4217, 0.3105, 0.2458], ["O", "2i", 0.4695, 0.8913, 0.7382]], "relaxed_in": "r²SCAN", "starting_structure": "a measured one from the Crystallography Open Database"}, "values": {"bulk_modulus_GPa": 17.3, "shear_modulus_GPa": 14.0, "young_modulus_GPa": 33.1, "poisson_ratio": 0.18, "elastically_stable": true, "elastic_constants_GPa": {"C11": 45.7, "C12": 9.9, "C13": 11.0, "C22": 41.9, "C23": 3.1, "C33": 43.5, "C44": 7.5, "C55": 20.4, "C66": 24.5, "C14": 0.9, "C15": -8.0, "C16": -5.5, "C24": 3.5, "C25": -2.7, "C26": -9.0, "C34": -4.3, "C35": -8.6, "C36": -5.3, "C45": -5.2, "C46": -1.7, "C56": -1.3}, "density_g_per_cm3": 3.95, "hydrostatic_bulk_modulus_GPa": 14.6, "bulk_modulus_bounds_GPa": [14.6, 19.9], "shear_modulus_bounds_GPa": [10.5, 17.6], "universal_anisotropy_index": 3.8, "bulk_over_shear_modulus": 1.23, "young_moduli_along_x_y_z_GPa": [38.8, 36.1, 29.9], "linear_compressibilities_along_x_y_z_per_TPa": [17.8, 21.7, 28.9], "longitudinal_sound_speed_km_per_s": 3.02, "transverse_sound_speed_km_per_s": 1.88, "mean_sound_speed_km_per_s": 2.08, "debye_temperature_K": 247, "minimum_lattice_thermal_conductivity_W_per_m_K": 0.6}, "measured": ["Measured on Sn2P2O7 (amorphous): density 4.009 g/cm³ (289.6 K, amorphous powder).", "Measured on Sn2P2O7 (phase not stated): density 4.009 g/cm³ (amorphous powder)."], "ground_state": {"method": "r²SCAN", "program": "dft", "energy_above_hull_meV_per_atom": 0, "magnetic_order": "none"}, "notes_on_the_results": {"notes": ["The crystal is so anisotropic that its polycrystal's moduli are only a rough guide."]}, "run_times": {"this_property": ["r²SCAN relaxation in a fixed cell for the elastic constants, 13 runs (44 atoms, 32 k-points): from 34 s (2 steps) to 3.0 min (8 steps) on 16 vCPUs (AMD EPYC), summing to 22 min."]}}